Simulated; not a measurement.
{"material": "amorphous SiO₂/largely crystalline HfO₂ with an oxide layer of Pm", "family": "dipole layers between amorphous silica and largely crystalline hafnia", "design": {"dopant": "Pm", "codopant": null, "share": 50}, "added_cations_1e14_per_cm2": {"Pm": 7.26}, "method": "Learned potentials made this structure. NEP89 quenched the two films, and PET-MAD relaxed them, and then, with every mass set to 25 u, melted the middle of the stack at 5000 K, held it at 3200 K for 4.5 ps, cooled it to 1400 K in 9 ps and then to 100 K, and relaxed it. r²SCAN in our DFT code at 500 eV (PAW, Γ point, dipole correction) then relaxed it for up to 12 steps, towards 0.12 eV/Å. Atoms tagged 0 stayed where the potentials put them, and those tagged 2 moved as one body. The undoped stacks' and crystalline oxides' values were calculated beforehand in our DFT code, with the same PAW files. A threshold shift is the vacuum step of a blank, which is the same stack with a layer of HfO₂, less this stack's. The learned potential is poor for open 4f shells, so it melted La in place of Pm, and only the DFT relaxation tells the two apart. There Pm is trivalent, with its 4f electrons held in the core, so their levels are left out of the gap.", "check_against_measurements": "This method missed its check: for six elements, differences between mean shifts were 0.32 V off, where 0.25 was allowed and predicting no change gives 0.44. That supports a large change's direction, and not its size. The other quantities are unchecked. No measured shift was compared for Pm.", "limits": "There is no silicon channel, gate metal or fixed charge, and the layer was put at the interface by hand. The potentials have no explicit long-range electrostatics. PET-MAD's energies favour large dipoles more than r²SCAN's do, so it probably exaggerates differences between layers. The slab's free faces can set its gap. The melt's height is fixed by an assumed volume for each oxide, which the added thickness mostly repeats.", "note": "This is one small glass. Its step scatters from glass to glass by 0.6 to 1.2 V, depending on the layer, so only the mean of many is a prediction. A state's shares are as our DFT code divides it among the atoms, and another division would give other shares.", "caution": "Some of these results are doubtful; see the notes after them.", "zero_of_the_shifts": "The blank only adds HfO₂ to HfO₂, which should shift nothing, yet its vacuum step lies 0.26 ± 0.05 V from that of the stack with no layer, for an unknown cause. So the zero of these shifts is unsure by about that much, and those from the blank were mostly more negative than the measured ones.", "threshold_shift_of_all_cells_V": {"mean": -0.532, "standard_error": 0.08, "cells": 127, "mean_from_the_stack_with_no_layer": -0.267}, "r2SCAN": {"vacuum_step_hafnia_less_silica_eV": -0.541, "slab_gap_eV": 4.206, "highest_filled_state_shares": {"O": 0.96, "Si": 0.02, "Hf": 0.0, "Pm": 0.02}, "lowest_empty_state_shares": {"O": 0.43, "Si": 0.01, "Hf": 0.5, "Pm": 0.06}, "threshold_shift_V": -0.375, "largest_force_left_eV_per_angstrom": 0.273, "dopants": {"Pm": {"effective_coordination_number": 5.33, "oxygen_bond_angstrom": 2.356, "share_of_its_oxygens_on_Si": 0.6, "share_of_its_oxygens_on_Hf": 0.46}}, "Si_O_Si_bridges": 38, "oxygens_on_one_Si": 20, "O_O_bonds": 0}, "structure_from_the_learned_potentials": {"cell_angstrom": [10.5, 10.5, 30.0], "elements": "O O O O O O O O O O Si O O Si O Si O Si Si Si O O Si O Si Si O O O O O O O O O Si Si Si Si O O O O Si Si Si Si O O O O O O Si O Si Si Si O Si Si O O O Si O O O O O O O O O Hf O O Hf O O O O Hf Hf O Hf Hf O O O O O O O Hf Hf Hf O O O Hf O O O O Hf O O O O O Hf Hf O O O O Hf O O O Hf Hf O O Hf Hf O O O Hf O Hf O O Hf Hf O Hf O Hf O O O O O O O O Pm O O O Pm O O Pm Pm Pm Pm Pm Pm O O", "tags": "11111101011001100110110011000111111010000000110010101101010001010100000021221212222211112112111112211221111222121222221121212211222221111121221111111111111111111111", "positions_angstrom": [[1.065, 2.501, 11.982], [4.085, 9.408, 12.344], [9.138, 8.72, 13.504], [1.452, 0.234, 10.281], [9.512, 6.429, 11.289], [8.288, 3.816, 13.708], [4.453, 9.65, 7.04], [7.782, 6.487, 13.689], [8.537, 1.467, 6.592], [9.934, 3.885, 10.572], [3.443, 4.733, 11.791], [7.376, 3.233, 5.279], [0.946, 4.693, 7.281], [5.668, 1.47, 15.863], [5.893, 0.163, 10.933], [6.876, 3.673, 9.202], [5.668, 2.308, 6.804], [5.521, 9.215, 11.732], [0.996, 3.463, 10.694], [7.638, 4.477, 6.32], [7.548, 4.655, 10.309], [6.957, 2.136, 9.806], [7.037, 1.801, 6.064], [3.736, 7.984, 9.099], [2.838, 5.498, 14.952], [0.0, 10.308, 9.81], [4.227, 7.091, 6.693], [0.634, 2.072, 6.872], [2.06, 8.692, 7.174], [7.1, 8.566, 15.256], [1.892, 4.812, 11.12], [4.192, 5.899, 10.87], [4.366, 0.435, 15.741], [9.473, 10.125, 11.106], [2.64, 7.985, 20.468], [10.15, 5.696, 7.304], [7.613, 8.089, 13.806], [1.544, 3.213, 7.61], [5.978, 0.838, 9.451], [6.539, 0.26, 5.687], [0.088, 8.867, 9.006], [5.784, 6.479, 8.669], [7.687, 3.846, 7.818], [4.573, 2.698, 7.93], [2.769, 0.883, 15.889], [4.813, 7.011, 9.863], [0.469, 8.68, 7.424], [9.09, 5.178, 6.179], [5.743, 8.001, 10.706], [5.279, 3.87, 8.844], [2.654, 1.866, 17.246], [10.352, 9.984, 6.648], [10.312, 5.357, 13.754], [9.886, 9.991, 12.686], [9.738, 0.863, 8.779], [8.754, 5.288, 14.294], [5.798, 6.813, 7.062], [9.118, 5.27, 10.283], [4.536, 1.378, 8.885], [9.944, 0.983, 7.178], [3.575, 8.362, 7.51], [8.857, 5.324, 15.887], [6.461, 5.6, 6.233], [2.122, 4.16, 15.587], [6.073, 9.755, 6.903], [4.734, 7.617, 19.231], [9.519, 5.755, 8.797], [6.605, 8.215, 6.751], [3.15, 3.108, 7.269], [6.627, 10.364, 8.319], [1.504, 2.949, 9.197], [10.481, 7.232, 6.907], [4.676, 1.334, 22.904], [7.118, 7.505, 17.964], [1.174, 8.055, 24.294], [1.172, 9.309, 22.71], [3.088, 10.464, 21.066], [6.423, 5.471, 23.193], [2.992, 5.3, 21.013], [1.176, 6.584, 22.906], [6.422, 4.096, 24.664], [8.17, 9.311, 22.711], [9.924, 5.472, 23.194], [4.676, 2.804, 24.295], [5.073, 2.924, 16.173], [1.239, 4.142, 20.561], [1.5, 8.165, 16.498], [3.324, 7.768, 17.286], [8.174, 6.587, 22.903], [2.096, 4.599, 18.646], [9.897, 10.484, 21.1], [1.177, 4.058, 22.714], [6.628, 7.946, 20.76], [4.689, 5.083, 18.814], [3.648, 3.87, 17.212], [0.976, 9.147, 20.575], [3.076, 1.09, 19.337], [2.926, 1.656, 24.721], [2.924, 4.097, 24.672], [1.379, 10.453, 19.083], [8.322, 3.819, 20.504], [9.919, 1.658, 24.721], [2.926, 6.908, 24.721], [6.245, 5.196, 21.098], [8.015, 5.231, 19.168], [6.345, 6.39, 19.456], [10.016, 8.615, 16.498], [6.423, 9.348, 24.669], [8.174, 1.339, 22.895], [4.674, 6.586, 22.902], [8.02, 10.326, 18.961], [9.922, 0.221, 23.194], [4.658, 3.811, 20.568], [6.423, 6.905, 24.72], [9.924, 6.907, 24.72], [4.68, 9.31, 22.709], [4.671, 4.059, 22.712], [2.924, 0.222, 23.194], [6.585, 1.344, 14.528], [8.011, 2.497, 18.929], [1.173, 1.334, 22.91], [4.695, 9.07, 20.644], [4.676, 8.055, 24.293], [10.236, 2.862, 20.153], [2.924, 9.348, 24.662], [8.174, 2.805, 24.29], [6.466, 1.271, 19.269], [6.345, 0.002, 20.997], [8.174, 4.063, 22.708], [6.428, 1.654, 24.718], [8.173, 8.056, 24.295], [9.922, 4.099, 24.665], [6.426, 0.219, 23.193], [9.948, 1.674, 16.238], [4.68, 10.311, 18.977], [2.924, 6.589, 19.004], [8.232, 9.214, 20.601], [6.392, 2.718, 20.772], [1.174, 2.807, 24.298], [2.76, 2.656, 20.582], [2.925, 5.469, 23.198], [9.919, 9.349, 24.666], [9.821, 8.118, 20.064], [4.657, 2.458, 18.892], [2.007, 10.024, 16.208], [9.293, 0.822, 13.443], [1.888, 6.858, 14.984], [6.534, 0.774, 17.063], [0.921, 9.562, 12.852], [7.398, 2.156, 12.605], [2.252, 1.51, 14.502], [4.078, 3.288, 11.861], [6.731, 8.962, 12.769], [5.378, 8.73, 17.023], [3.105, 5.421, 13.299], [1.107, 7.111, 18.201], [0.332, 2.915, 14.483], [0.793, 6.967, 12.557], [2.704, 0.781, 12.094], [9.277, 6.624, 17.735], [8.647, 10.379, 15.728], [9.943, 1.289, 18.556], [10.013, 5.17, 21.075], [4.072, 5.512, 16.006]]}, "structure_after_r2SCAN": {"cell_angstrom": [10.5, 10.5, 30.0], "elements": "O O O O O O O O O O Si O O Si O Si O Si Si Si O O Si O Si Si O O O O O O O O O Si Si Si Si O O O O Si Si Si Si O O O O O O Si O Si Si Si O Si Si O O O Si O O O O O O O O O Hf O O Hf O O O O Hf Hf O Hf Hf O O O O O O O Hf Hf Hf O O O Hf O O O O Hf O O O O O Hf Hf O O O O Hf O O O Hf Hf O O Hf Hf O O O Hf O Hf O O Hf Hf O Hf O Hf O O O O O O O O Pm O O O Pm O O Pm Pm Pm Pm Pm Pm O O", "tags": "11111101011001100110110011000111111010000000110010101101010001010100000021221212222211112112111112211221111222121222221121212211222221111121221111111111111111111111", "positions_angstrom": [[0.858, 2.398, 11.904], [4.274, 9.613, 12.532], [9.482, 8.539, 13.159], [1.594, 0.271, 10.052], [9.569, 6.362, 11.271], [8.821, 3.772, 13.65], [4.453, 9.65, 7.04], [8.045, 6.43, 13.639], [8.537, 1.467, 6.592], [9.798, 3.776, 10.5], [3.307, 4.637, 11.484], [7.376, 3.233, 5.279], [0.946, 4.693, 7.281], [6.169, 1.662, 15.138], [5.914, 0.028, 10.827], [6.876, 3.673, 9.202], [5.668, 2.308, 6.804], [5.604, 9.195, 11.797], [0.893, 3.409, 10.65], [7.638, 4.477, 6.32], [7.514, 4.688, 10.295], [6.981, 2.13, 9.803], [7.037, 1.801, 6.064], [3.736, 7.984, 9.099], [3.129, 5.64, 14.548], [0.109, 10.346, 9.745], [4.227, 7.091, 6.693], [0.634, 2.072, 6.872], [2.06, 8.692, 7.174], [7.604, 8.681, 15.056], [1.689, 4.817, 11.035], [4.041, 5.703, 10.5], [4.869, 0.587, 15.215], [9.636, 10.333, 11.097], [3.446, 8.241, 19.899], [10.15, 5.696, 7.304], [7.953, 8.047, 13.614], [1.544, 3.213, 7.61], [5.978, 0.838, 9.451], [6.539, 0.26, 5.687], [0.088, 8.867, 9.006], [5.784, 6.479, 8.669], [7.687, 3.846, 7.818], [4.573, 2.698, 7.93], [3.291, 1.094, 15.34], [4.767, 6.962, 9.832], [0.469, 8.68, 7.424], [9.09, 5.178, 6.179], [5.509, 7.834, 10.926], [5.279, 3.87, 8.844], [3.2, 2.071, 16.687], [10.352, 9.984, 6.648], [10.667, 5.413, 13.671], [10.224, 9.902, 12.583], [9.738, 0.863, 8.779], [9.117, 5.296, 14.228], [5.798, 6.813, 7.062], [9.088, 5.259, 10.266], [4.536, 1.378, 8.885], [9.944, 0.983, 7.178], [3.575, 8.362, 7.51], [9.261, 5.456, 15.803], [6.461, 5.6, 6.233], [2.487, 4.311, 15.248], [6.073, 9.755, 6.903], [5.45, 7.872, 18.451], [9.519, 5.755, 8.797], [6.605, 8.215, 6.751], [3.15, 3.108, 7.269], [6.627, 10.364, 8.319], [1.504, 2.949, 9.197], [10.481, 7.232, 6.907], [5.34, 1.562, 22.176], [8.087, 8.13, 17.929], [1.838, 8.284, 23.566], [1.835, 9.538, 21.983], [3.811, 10.749, 20.386], [7.086, 5.699, 22.466], [3.658, 5.549, 20.314], [1.84, 6.812, 22.178], [7.086, 4.324, 23.936], [8.834, 9.54, 21.983], [10.587, 5.701, 22.466], [5.339, 3.032, 23.568], [5.537, 3.101, 15.458], [1.865, 4.421, 19.867], [2.047, 8.452, 16.023], [3.914, 7.991, 16.604], [8.837, 6.815, 22.176], [2.661, 4.972, 17.98], [10.547, 10.601, 20.311], [1.84, 4.286, 21.986], [7.116, 8.126, 20.314], [5.33, 5.313, 18.17], [4.228, 4.053, 16.628], [1.571, 9.179, 19.836], [3.713, 1.284, 18.676], [3.589, 1.884, 23.993], [3.587, 4.325, 23.944], [2.056, 10.557, 18.43], [8.941, 4.056, 19.825], [10.582, 1.886, 23.993], [3.589, 7.136, 23.994], [6.906, 5.402, 20.409], [8.605, 5.47, 18.512], [7.013, 6.663, 18.878], [10.541, 8.715, 16.079], [7.087, 9.576, 23.941], [8.838, 1.567, 22.167], [5.337, 6.814, 22.174], [8.764, 10.639, 18.168], [10.585, 0.45, 22.467], [5.296, 4.029, 19.874], [7.086, 7.133, 23.993], [10.587, 7.135, 23.992], [5.343, 9.539, 21.981], [5.334, 4.287, 21.985], [3.587, 0.45, 22.466], [6.96, 1.486, 13.757], [8.702, 2.739, 18.295], [1.836, 1.562, 22.183], [5.318, 9.282, 19.968], [5.339, 8.284, 23.566], [10.866, 3.121, 19.636], [3.588, 9.577, 23.935], [8.837, 3.034, 23.562], [7.139, 1.551, 18.559], [7.055, 0.225, 20.221], [8.837, 4.292, 21.98], [7.092, 1.883, 23.99], [8.836, 8.284, 23.567], [10.586, 4.327, 23.937], [7.09, 0.447, 22.465], [10.521, 1.738, 15.992], [5.317, 10.527, 18.273], [3.626, 6.85, 18.394], [8.741, 9.327, 19.766], [7.022, 2.944, 20.086], [1.837, 3.035, 23.57], [3.374, 2.921, 19.818], [3.588, 5.697, 22.47], [10.582, 9.577, 23.938], [10.36, 8.171, 19.562], [5.303, 2.675, 18.21], [2.469, 10.266, 15.604], [9.761, 0.662, 13.496], [2.212, 7.005, 14.604], [7.065, 1.029, 16.373], [1.247, 9.442, 12.53], [8.42, 2.136, 12.22], [2.709, 1.761, 14.007], [3.694, 3.117, 11.46], [6.963, 8.841, 12.61], [5.862, 9.093, 16.498], [3.24, 5.459, 12.914], [1.768, 7.658, 17.939], [0.753, 3.031, 14.339], [0.942, 6.956, 12.359], [2.882, 0.837, 11.823], [10.008, 6.894, 17.431], [9.134, 10.458, 15.683], [10.652, 1.46, 18.228], [10.675, 5.48, 20.326], [4.492, 5.674, 15.417]]}, "notes_on_the_results": {"known_limit": "Where our DFT code holds a lanthanide's 4f shell in the core, it uses pslibrary's PAW files with an added f projector. That projector was set by agreement with VASP, so a repeat in VASP isn't wholly independent. "}, "run_times": ["melt and quench of 2 cells with the learned potential PET-MAD, 64 runs (164 atoms): 2,072 to 5,028 s each on 4 vCPUs (AMD EPYC, Intel Xeon).", "r²SCAN relaxation in our DFT code, 128 runs (164 atoms): 156 to 1,005 s each on 16 vCPUs (AMD EPYC, Intel Xeon).", "HSE06 single point in our DFT code, 4 runs (164 atoms): 430 to 716 s each on 16 vCPUs (AMD EPYC, Intel Xeon)."]}